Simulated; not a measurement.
{"formula": "Na2AcNpO6", "space_group": "P2_1/c", "property": "refractive index and optical absorption", "method": {"name": "r²SCAN by independent particles, moved to HSE06's gap, without excitons, local fields, phonons or spin–orbit coupling", "program": "dft", "known_error": "In our tests on 54 crystals with direct gaps over 1.2 eV, it missed the refractive index measured below the gap by 3% on average, while Abbe numbers were about a quarter too high, and absorption near the edge was often only half the measured."}, "notes": ["The onsets share the error of HSE06's gap. In our three tests on gaps that end in an empty f level, HSE06 without spin–orbit coupling lay 0 to 1.1 eV above the measured optical gap.", "The remaining notes are on the crystal's structure and ground state.", "Where empty 5f levels set the gap, that in r²SCAN can be far narrower than a hybrid functional's, and we haven't tested it against measurement.", "With spin–orbit coupling a gap in r²SCAN is usually too narrow, so it needn't be nearer the real one than the gap without."], "caution": "Some of these results are doubtful; see the notes after them.", "values": {"refractive_index_at_long_wavelengths": 2.01, "electronic_permittivity": 4.05, "refractive_index_at_589_nm": 2.08, "refractive_index_at_589_nm_by_polarisation": {"at 13° from c": 2.07, "at 22° from a": 2.08, "along b": 2.09}, "birefringence_at_long_wavelengths": 0.014, "birefringence_at_589_nm": 0.014, "abbe_number": 19, "onset_of_direct_absorption_at_1_per_μm_eV": 3.22, "onset_above_band_gap_eV": 0.1, "onset_of_direct_absorption_at_10_per_μm_eV": 4.18, "direct_absorption_at_589_nm_per_μm": 0, "efficiency_of_an_ideal_solar_cell_0.5_μm_thick_by_direct_absorption_percent": 1.6}, "structure": {"cell": {"a": 5.83, "b": 6.105, "c": 10.24, "beta": 124.34}, "sites": [["Na", "4e", 0.2332, 0.0379, 0.7338], ["Ac", "2a", 0, 0, 0], ["Np", "2d", 0.5, 0, 0.5], ["O", "4e", 0.1635, 0.1573, 0.4571], ["O", "4e", 0.2684, 0.7235, 0.419], ["O", "4e", 0.3939, 0.079, 0.2796]], "relaxed_in": "r²SCAN", "starting_structure": "a calculated one from the Alexandria database"}, "ground_state": {"method": "r²SCAN", "program": "dft", "energy_above_hull_meV_per_atom": 47, "magnetic_order": "none"}, "notes_on_the_results": {"notes": ["Every transition is moved up by 1.73 eV, which makes the least direct gap 3.12 eV, as in HSE06. That is also its band gap.", "The transition across r²SCAN's least direct gap, at Γ, is forbidden or nearly so: its Kane energy 2|p|²/m is under 0.01 eV. No transition at that point up to 3.0 eV higher has a mean Kane energy of 1 eV.", "Some polarisation reaches 1 per μm at 3.19 eV, and at 4.10 eV all of them do, a spread of 0.92 eV. The first polarisation lies at 18° from c and the last at 25° from a, 13° apart. In between, the strongest absorption falls back to 0.52 per μm, at 4.02 eV.", "Up to 10 eV, the mean ε₂, smoothed by 0.1 eV, has peaks of 5.2 at 4.8 eV, 2.9 at 6.3 eV, 7.1 at 7.3 eV and 4.5 at 8.9 eV.", "Sunlight (AM1.5G) offers 1.3 mA/cm² above the band gap of 3.12 eV, of which a film 500 nm thick on a mirror, with no reflection at its front, absorbs 0.6. With only the radiative loss of a perfect absorber with that gap, a film's efficiency would be 1.6%. That is as uncertain as the absorption near the edge.", "The shift exceeds the gap that it corrects, so the strength of the absorption near the edge is uncertain. With an empty 5f shell, the real absorption can begin far under HSE06's gap. UO₃'s begins about 1 eV under it (Wei et al., Chem. Sci. 16, 6744, 2025), and uranyl salts absorb from 2.5 eV (Skrodzki et al., Sci. Rep. 8, 11629, 2018), though our HSE06 gives UO₂F₂ a gap of 5.0 eV. If p, d or f levels of Np form a band edge, spin–orbit coupling mixes them, which can brighten a weak or forbidden transition, though not one that parity forbids, and can shrink the spread between polarisations. r²SCAN misplaces the f levels of Np, so the transitions from or to them are unreliable.", "Spin–orbit coupling, which is left out, narrows the least direct gap by 0.50 eV, and may move the onsets by as much. The Abbe number would be lower, with the edge so near to blue light. A solar cell's efficiency could be far from this one."]}, "run_times": {"this_property": ["HSE06 single point with band energies (20 atoms, 60 k-points, bands at 7 k-points): 4.1 min on 32 vCPUs (AMD EPYC).", "r²SCAN single point with independent-particle optics, 2 runs (20 atoms, 60 k-points): 81 s (1 k-point for the optics, 75 empty bands) and 13 min (112 empty bands, k·p interpolation between the k-points) on 4 vCPUs (Intel Xeon).", "Together these used 3.2 vCPU-hours."]}}